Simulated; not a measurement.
{"property": "adsorption energy", "adsorbate": "HF", "adsorbate_name": "hydrogen fluoride", "adsorbate_formula": "HF", "surface": "a free monolayer of WSe₂", "series": ["Adsorption of the hydrides of C, N, O and F on a free monolayer of WSe₂, changing the element", "Adsorption of the hydrogen halides on a free monolayer of WSe₂, changing the halogen", "Adsorption of fluorinating gases on a free monolayer of WSe₂, changing the gas", "Adsorption of HF on layered materials, changing the material"], "definition": "The energy of the slab with one adsorbate, less those of the relaxed clean slab and the free adsorbate, so that a negative one means binding. It has no zero-point, thermal or spin–orbit term.", "method": "Plane-wave PAW DFT, with a dipole correction and Gaussian smearing of 0.01 eV, extrapolated to none. r²SCAN+rVV10 relaxed the slabs at a cutoff of 570 eV with a shifted 2×2 mesh. rev-vdW-DF2, RPBE-D3, HSE06-D3 and ωB97M-V are self-consistent single points on those structures, at 510 eV (570 for ωB97M-V). D3 is the dftd3 library's, with zero damping for RPBE and Becke–Johnson damping for HSE06. The free adsorbate is in a box, at Γ. The DFT code's cutoffs are the middle of a smooth edge, and its single points have its search for lower electronic states. The slab's runs have no spin, and that with the adsorbate was tested for a magnetic state.", "slab": "The sheet has the bulk crystal's lattice, and one atom is held so that it can't drift. Its cell has 32 Se and 16 W, and one adsorbate on one side, which is 0.66 per nm².", "search": "The learned potential PET-MAD with D3 proposed poses from 80 starts and 24 further moves. DFT took a few steps in 10 trials, and went on to relax 4. The search was for the whole molecule, and didn't look for its reactions, whose products may lie much lower. Starts were put in contact, so a barrier may lie between the gas and a structure here.", "known_errors": "Against 9 measured energies of hydrocarbons, N₂ and CO on graphite or graphene, r²SCAN+rVV10 passed our check. It missed them by 0.01 eV on average (3% of their mean), and changes between like cases by 0.02 eV (7%). The other methods' errors in the energies were 6% in rev-vdW-DF2 and 6% in RPBE-D3. None of those adsorbates had F, so this case counts as unchecked. In 76 adsorptions of molecules on silicon and, less often, its oxide and nitride, mostly weak ones, the mean differences from our values corrected to CCSD(T) were 8% (0.05 eV) for r²SCAN+rVV10, 10% for rev-vdW-DF2, 12% for ωB97M-V, 15% for RPBE-D3 and 17% for HSE06-D3. In 70 random cases, two searches that were at least as thorough as this one differed by over 0.05 eV in five (by up to 1.2 eV, or about 50%), and in a sixth only one of them found a minimum with the molecule whole. So a lower structure is missed in a few per cent or more. In 25 cases, 1.3 to 2 times the area moved the energy by 0.02 eV on average (1%), and 0.19 at most. In 27 cases on nine crystalline faces, a slab half as thick again moved it by 0.01 eV on average (1%) and 0.08 at most, but on rutile TiO₂(110) the thickness moved it by up to 0.3 eV (12%).", "adsorption_energy_eV": {"r²SCAN+rVV10": -0.16, "rev-vdW-DF2": -0.14, "RPBE-D3": -0.15, "HSE06-D3": -0.17, "ωB97M-V": -0.13}, "agreement": "The 5 functionals agree on the sign. They span 0.04 eV, or 25% of r²SCAN+rVV10's value.", "in_r²SCAN+rVV10": {"geometry": {"about": "A bond here is a distance within 0.4 Å of the sum of two covalent radii, or 0.3 Å with H.", "binding": "No atom of it is within bonding distance of the surface. It donates 1 hydrogen bond.", "hydrogen_bonds_ang": [{"adsorbate F–H···Se": 2.42}], "height_of_its_lowest_F_over_the_outermost_Se_ang": 2.92, "its_most_changed_bonds_free_and_adsorbed_ang": {"F–H": [[0.921, 0.93]]}, "largest_move_in_the_slab_but_for_H_ang": {"Se": 0.02}, "shortest_distance_to_its_periodic_images_ang": 12.68}, "parts_of_the_energy_eV": {"straining_the_slab": 0.0, "straining_the_adsorbate": 0.01, "joining_the_two_in_those_shapes": -0.17}, "rVV10's_term_within_the_whole_eV": -0.06, "bader_charges_e": {"net_on_the_adsorbate's_atoms": -0.04, "at_its_closest_bonds_before_and_after": {"adsorbate H": [0.72, 0.7], "surface Se (which had bonds to 3 W)": [-0.59, -0.64]}}, "dipole_of_the_free_adsorbate_debye": 1.79, "shift_of_the_vacuum_level_on_adsorption_eV": 0.35, "vibrations": {"about": "Harmonic and unscaled. The slab is fixed. Modes against the surface are rough, and those under 100 cm⁻¹ aren't listed.", "free_per_cm": [4092], "adsorbed_per_cm": [3866, 311, 296], "change_of_zero_point_energy_on_adsorption_eV": 0.03}, "structure": {"about": "In Å, from the slab's nearest atom, with z along the outward normal.", "cell_ang": [[13.2, 0.0, 0.0], [-6.6, 11.431, 0.0], [0.0, 0.0, 20.0]], "adsorbate": ["F -1.36 0.73 2.93", "H -0.81 0.43 2.24"], "nearest_atoms_of_the_slab": ["Se 0.00 0.00 0.00", "Se -3.30 0.00 0.02", "Se -1.65 2.86 0.02", "W -1.66 0.96 -1.65", "Se -1.65 -2.86 0.02", "Se 1.65 2.86 0.02", "W 0.00 -1.91 -1.65", "W 1.66 0.96 -1.65", "Se 1.65 -2.86 0.02", "Se 3.30 0.00 0.02"]}}, "orbital_levels_from_the_vacuum_eV": {"about": "A thin slab's edges differ from a thick crystal's, and may be those of either face. An empty level within 1.2 eV of the vacuum is left out.", "r²SCAN+rVV10": {"clean_slab_over_the_whole_zone": {"highest_filled": -5.35, "lowest_empty": -3.65}, "free_adsorbate": {"highest_filled": -10.07}, "clean_slab_on_the_mesh": {"highest_filled": -5.4, "lowest_empty": -3.58}, "with_the_adsorbate_on_the_mesh": {"highest_filled": -5.75, "lowest_empty": -3.93, "shares_of_those_on_the_adsorbate": [0.0, 0.0]}}, "HSE06": {"clean_slab_over_the_whole_zone": {"highest_filled": -5.48, "lowest_empty": -3.44}, "free_adsorbate": {"highest_filled": -11.42}, "clean_slab_on_the_mesh": {"highest_filled": -5.54, "lowest_empty": -3.36}, "with_the_adsorbate_on_the_mesh": {"highest_filled": -5.9, "lowest_empty": -3.72, "shares_of_those_on_the_adsorbate": [0.0, 0.0]}}}, "runs_below": "They are those on the slab with its adsorbate, and any that ran out of memory. The references' had like inputs, and are left out with their warnings. The first steps were stopped after six on purpose, which the DFT code can call a failure.", "run_times": ["search for poses with the learned potential PET-MAD-S 1.6.0 and D3 (50 atoms): 369 s on 16 vCPUs (AMD EPYC).", "r²SCAN+rVV10 first steps from several poses in the DFT code, 3 runs (50 atoms): 270 to 583 s each on 8 vCPUs (AMD EPYC).", "r²SCAN+rVV10 relaxation, 3 runs (50 atoms): 276 to 547 s each on 8 vCPUs (AMD EPYC).", "r²SCAN+rVV10 forces at displaced structures, for vibrations, in the DFT code (50 atoms): 621 s on 8 vCPUs (AMD EPYC).", "r²SCAN+rVV10 single point, 2 runs (50 atoms): 723 to 829 s each on 8 vCPUs (AMD EPYC).", "rev-vdW-DF2 and RPBE single points (50 atoms): 87 s on 8 vCPUs (AMD EPYC).", "HSE06 single point (50 atoms): 24 s on one H200.", "ωB97M-V single point (50 atoms): 49 s on one H200."]}